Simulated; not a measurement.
{"formula": "Tl3GdS3", "space_group": "P2_1/m", "property": "Mössbauer parameters", "of": {"nucleus": "155Gd"}, "method": {"name": "r²SCAN+rVV10", "program": "dft", "known_error": "In our tests its isomer shifts missed 17 measured ones by 0.02 mm/s on average, of a range of 0.7."}, "notes": ["The parameters are for atoms at rest. Velocities are for the γ ray of 86.5 keV. The coupling is eQVzz, for the ground level's tabulated quadrupole moment Q of +1270 mb (Stone, IAEA, INDC(NDS)-0833, 2021).", "The isomer shift is against a source in SmPd₃, from the density at the nucleus by a straight line that is fitted to the measured shifts of 17 sites. Thirteen of those sites are in closely related silicides, and none is in an oxide. In our tests on three metals, Vzz was 0.4 to 1.6 times the measured one.", "Spin–orbit coupling is left out, which can move the gradients at and beside Tl and Gd. In our tests it moved some heavy elements' by next to nothing, and Bi's in Bi₂Se₃ by over half.", "The gradients are those of the magnetic state, whose order, uneven filling of the orbitals or slight distortion can give a site a gradient or an asymmetry that the structure's symmetry forbids.", "The remaining notes are on the crystal's structure and ground state.", "The gap in r²SCAN+rVV10 is typically 20 to 30% too narrow, by our tests.", "With spin–orbit coupling a gap in r²SCAN+rVV10 is usually too narrow, so it needn't be nearer the real one than the gap without.", "r²SCAN+rVV10 can choose the wrong magnetic order, or give one to a crystal that really has none."], "caution": "The crystal's structure or ground state is in some doubt; see the notes after the results.", "values": {"sites": {"Gd": {"isomer_shift_mm_per_s": 0.48, "quadrupole_coupling_mm_per_s": 1.33, "Vzz_1e21_V_per_m2": 3.02, "asymmetry": 0.28, "Vzz_axis": "at 85° to its shortest bond (to S)"}}}, "structure": {"cell": {"a": 8.569, "b": 4.047, "c": 11.698, "beta": 96.43}, "sites": [["Tl", "2e", 0.1062, 0.25, 0.3525], ["Tl", "2e", 0.1755, 0.25, 0.856], ["Tl", "2e", 0.6637, 0.25, 0.8829], ["Gd", "2e", 0.6121, 0.25, 0.3831], ["S", "2e", 0.1678, 0.25, 0.6035], ["S", "2e", 0.5815, 0.25, 0.1473], ["S", "2e", 0.6101, 0.25, 0.6191]], "relaxed_in": "r²SCAN+rVV10", "starting_structure": "a guess, made by putting other elements into another crystal's structure, and relaxing or resizing it with learned potentials"}, "ground_state": {"method": "r²SCAN+rVV10", "program": "dft", "energy_above_hull_meV_per_atom": 0, "magnetic_order": "antiferromagnetic"}, "notes_on_the_results": {"notes": ["No hyperfine field is given, since in our tests at Eu and Gd its contact part was 3 to 8 times the whole measured field.", "The remaining notes are on the crystal's structure and ground state.", "The ground state's band edges weren't searched for again with spin–orbit coupling, so its gap with that may be too wide."]}, "run_times": {"this_property": ["r²SCAN+rVV10 single point with electric field gradients (28 atoms, 60 k-points, spin-polarised): 3.0 min on 16 vCPUs (Intel Xeon)."]}}